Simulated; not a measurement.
{"formula": "InGaO2", "space_group": "R-3m", "property": "surface energy and work function", "of": {"face": "(1 0 -1 1)", "terminations": ["half a plane of O, with In at 0.29 Å beneath it as cut", "half a plane of O, with Ga at 0.99 Å beneath it as cut"]}, "method": {"name": "r²SCAN on a slab", "program": "dft", "known_error": "In our r²SCAN tests, work functions were 0.2 eV too low on average and up to 0.7 (37 faces of 16 crystals), and five elements' mean surface energies within 21% of measurement; compounds' are untested."}, "notes": ["The surface stress is rough: in our test on one face of a metal, it went from 0.8 to 1.9 N/m with the mesh and the thickness.", "The cut leaves half of one plane on each side, and a face that ends in a whole plane can have very different values.", "The cut breaks 12.7 Ga–O (2.00 Å), 10.2 In–In (2.99 Å) and 2.5 In–O (2.26 Å) bonds per nm², for the two new faces together.", "The slab's two sides differ, so its energy and stress are their means, and any pair of numbers is in the order of the terminations.", "The slab is bare and stoichiometric. A learned potential (PET-OMat) chose its cut and starting positions, from which r²SCAN relaxed it, with its middle held. A reconstruction may have been missed, and no other thickness was tried."], "caution": "Some of these results are doubtful; see the notes after them.", "values": {"mean_surface_energy_J_per_m2": 1.08, "work_function_eV": null, "mean_tensile_surface_stress_averaged_over_directions_N_per_m": 0.4, "outer_atoms_move_out_from_slab_middle_A": [{"O": -1.39}, {"O": 0.11}]}, "structure": {"cell": {"a": 2.988, "c": 19.594}, "sites": [["In", "3a", 0, 0, 0], ["Ga", "3b", 0, 0, 0.5], ["O", "6c", 0, 0, 0.1151]], "relaxed_in": "r²SCAN", "starting_structure": "a calculated one from the Alexandria database", "slab": {"atoms": 48, "thickness_A": 15.4, "surface_cell": {"a": 5.98, "b": 6.76, "gamma": 102.8}}}, "ground_state": {"method": "r²SCAN", "program": "dft", "energy_above_hull_meV_per_atom": 49, "magnetic_order": "none"}, "notes_on_the_results": {"notes": ["The crystal has next to no gap, but the slab has one of 0.20 eV, and its Fermi level is taken at the middle of that. So its levels are unreliable, and aren't given as values.", "Relaxing forms new In–O bonds of 2.07 Å in place of severed ones.", "It moves O atoms by up to 2.4 Å, so the values are of a face that has rearranged, and may no longer end as it was cut.", "Another cut of this face gives 1.22 J/m².", "The remaining notes are on the crystal's structure and ground state.", "The ground state's bands, in r²SCAN, touch or overlap only slightly, and that functional can close a real gap."]}, "run_times": {"this_property": ["The learned potential PET-OMat, first guess at the structure, which DFT may not use (4 atoms): 9 s on 4 vCPUs (AMD EPYC).", "The learned potential PET-OMat, screening and relaxations of candidate slabs, 3 runs (at most 128 atoms): from 31 s (1 face) to 3.0 min (12 faces) on 16 vCPUs (AMD EPYC), summing to 4.9 min.", "r²SCAN relaxation in a fixed cell, 4 runs (cell with vacuum): from 17 s (24 atoms, 78 k-points, 4 steps) to 4.3 min (48 atoms, 42 k-points, 6 steps) on 16 vCPUs, summing to 8.7 min.", "r²SCAN single point, 5 runs: from 28 s (16 atoms, 209 k-points, cell with vacuum) to 2.0 min (48 atoms, 80 k-points, cell with vacuum) on 16 vCPUs (Intel Xeon), summing to 5.9 min.", "r²SCAN single point with band energies, 2 runs (cell with vacuum): 36 s (16 atoms, 209 k-points, bands at 43 k-points) and 3.1 min (48 atoms, 80 k-points, bands at 29 k-points) on 16 vCPUs (Intel Xeon).", "r²SCAN single point, 2 runs: 22 s (4 atoms, 3,952 k-points) and 60 s (8 atoms, 2,080 k-points) on 4 vCPUs.", "Together these used 6.3 vCPU-hours.", "These runs were for 4 cuts of its faces together."]}}